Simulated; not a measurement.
{"series": "A molecule breaks one of a surface atom's bonds (the etchant: MeOH; the proton's relay: none; the surface: β-Si₃N₄(0001) with 6.0 NH₂ and 6.0 NH per nm²; the site: 1; the atom's end groups at first: F; the kind of bond: one to the solid; the earlier steps' gas: HF)", "what_changes": "the number of earlier steps on that atom", "about": "These values are gathered from the members' own records, and the series may have further members that aren't given here. A pair of members is compared in the methods that have both. The methods disagree on it if two put it in opposite orders, each by more than any stated margin, and it's otherwise too close to tell if one is within that margin. Signs are counted likewise. A percentage is null where the mean size is within the margin. Agreement between methods doesn't show that they're right.", "quantities": [{"quantity": "the barrier from the lowest earlier minimum on the surface to the saddle, in eV", "methods_and_checks": ["Plane-wave PAW DFT on slabs in VASP 6.6.1, with no zero-point terms. A learned potential proposed the structures, r²SCAN+rVV10 converged them, and any other method is a single point on those. Where 17 saddles from the same search were set against experiments, mostly for small molecules on silicon and metals, r²SCAN+rVV10's energy from the gas was off by 0.38 eV on average (70% of their mean size), and too low in 16. Against seven measured activation energies of eliminations from silanes, halodisilanes and germanes in the gas, r²SCAN+rVV10 with zero-point terms was off by 0.18 eV on average (8%), and missed our mark on the changes between like reactions (0.28 eV off, or about 100% of their mean size). On those molecules ωB97M-V (7%) and CCSD(T) (5%) met our marks. The highest step of one atom's removal didn't predict the measured activation energies of eight whole etches of Si and SiO₂, and missed our mark. Three of those, all by halogens or their atoms, had a stage for which no path to a stable product was found, and the other five were off by 0.8 eV on average (about 80%). These checks, and any counts of repeated searches, are from calculations in our DFT code, another code. The quickest 26 of 28 steps that were searched afresh in both codes had the same sort of outcome, though in one a search found only a part of the path. Their r²SCAN+rVV10 barriers and other energies differed by a mean 0.018 eV (under 2%), and by at most 0.05 eV but for two reaction energies (0.13 and 0.28 eV), whose searches probably found different products. The other 2 weren't compared. RPBE has no dispersion term, so can put a state that dispersion binds, as it does a large adsorbed molecule, far too high. The methods' agreement is therefore also counted without it. A value “on a cluster” is a hybrid's on the slab, corrected to the named method on a cluster that is cut from it, and so isn't independent of that hybrid's."], "members": [{"member": "1, (*N)₂SiF₂, bond to *N (a back bond)", "note": "Its own record lists a doubt. In its product the site's dative bond has parted too.", "r²SCAN+rVV10": 1.87, "HSE06-D3(BJ)": 1.97, "rev-vdW-DF2": 1.88, "RPBE": 2.4, "ωB97M-V on a cluster": 1.94}, {"member": "2, (*N)SiF₃, bond to *N (a back bond)", "note": "Its own record lists a doubt. It counts from a form of the surface 0.13 eV below the prepared one.", "r²SCAN+rVV10": 0.94, "CCSD(T) on a cluster": 1.1, "HSE06-D3(BJ)": 1.06, "rev-vdW-DF2": 0.91, "RPBE": 1.23, "ωB97M-V on a cluster": 1.07}], "agreement": {"margin": 0.03, "all methods but RPBE and ωB97M-V on a cluster and CCSD(T) on a cluster": {"on_each_member's_sign": {"agree": 2, "disagree": 0}, "on_each_pair's_order": {"agree": 1, "disagree": 0}}, "all methods": {"on_each_member's_sign": {"agree": 2, "disagree": 0}, "on_each_pair's_order": {"agree": 1, "disagree": 0}}, "HSE06-D3(BJ) against r²SCAN+rVV10": {"on_each_member's_sign": {"agree": 2, "disagree": 0}, "on_each_pair's_order": {"agree": 1, "disagree": 0}, "mean_difference": 0.11, "mean_absolute_difference_as_percent_of_the_mean_size": 7.8, "mean_absolute_difference_in_changes_between_members_as_percent_of_their_mean_size": 2.2}, "rev-vdW-DF2 against r²SCAN+rVV10": {"on_each_member's_sign": {"agree": 2, "disagree": 0}, "on_each_pair's_order": {"agree": 1, "disagree": 0}, "mean_difference": -0.01, "mean_absolute_difference_as_percent_of_the_mean_size": 1.4, "mean_absolute_difference_in_changes_between_members_as_percent_of_their_mean_size": 4.3}, "RPBE against r²SCAN+rVV10": {"on_each_member's_sign": {"agree": 2, "disagree": 0}, "on_each_pair's_order": {"agree": 1, "disagree": 0}, "mean_difference": 0.41, "mean_absolute_difference_as_percent_of_the_mean_size": 29.2, "mean_absolute_difference_in_changes_between_members_as_percent_of_their_mean_size": 25.8}, "ωB97M-V on a cluster against r²SCAN+rVV10": {"on_each_member's_sign": {"agree": 2, "disagree": 0}, "on_each_pair's_order": {"agree": 1, "disagree": 0}, "mean_difference": 0.1, "mean_absolute_difference_as_percent_of_the_mean_size": 7.1, "mean_absolute_difference_in_changes_between_members_as_percent_of_their_mean_size": 6.5}}}, {"quantity": "the largest rise on the whole way from the reactants to the products, any desorption included, in eV", "methods_and_checks": ["Plane-wave PAW DFT on slabs in VASP 6.6.1, with no zero-point terms. A learned potential proposed the structures, r²SCAN+rVV10 converged them, and any other method is a single point on those. Where 17 saddles from the same search were set against experiments, mostly for small molecules on silicon and metals, r²SCAN+rVV10's energy from the gas was off by 0.38 eV on average (70% of their mean size), and too low in 16. Against seven measured activation energies of eliminations from silanes, halodisilanes and germanes in the gas, r²SCAN+rVV10 with zero-point terms was off by 0.18 eV on average (8%), and missed our mark on the changes between like reactions (0.28 eV off, or about 100% of their mean size). On those molecules ωB97M-V (7%) and CCSD(T) (5%) met our marks. The highest step of one atom's removal didn't predict the measured activation energies of eight whole etches of Si and SiO₂, and missed our mark. Three of those, all by halogens or their atoms, had a stage for which no path to a stable product was found, and the other five were off by 0.8 eV on average (about 80%). These checks, and any counts of repeated searches, are from calculations in our DFT code, another code. The quickest 26 of 28 steps that were searched afresh in both codes had the same sort of outcome, though in one a search found only a part of the path. Their r²SCAN+rVV10 barriers and other energies differed by a mean 0.018 eV (under 2%), and by at most 0.05 eV but for two reaction energies (0.13 and 0.28 eV), whose searches probably found different products. The other 2 weren't compared. RPBE has no dispersion term, so can put a state that dispersion binds, as it does a large adsorbed molecule, far too high. The methods' agreement is therefore also counted without it. A value “on a cluster” is a hybrid's on the slab, corrected to the named method on a cluster that is cut from it, and so isn't independent of that hybrid's."], "members": [{"member": "1, (*N)₂SiF₂, bond to *N (a back bond)", "note": "Its own record lists a doubt. In its product the site's dative bond has parted too.", "r²SCAN+rVV10": 1.87, "HSE06-D3(BJ)": 1.97, "rev-vdW-DF2": 1.88, "RPBE": 2.4, "ωB97M-V on a cluster": 1.94}, {"member": "2, (*N)SiF₃, bond to *N (a back bond)", "note": "Its own record lists a doubt. It counts from a form of the surface 0.13 eV below the prepared one.", "r²SCAN+rVV10": 0.94, "CCSD(T) on a cluster": 1.1, "HSE06-D3(BJ)": 1.06, "rev-vdW-DF2": 0.91, "RPBE": 1.23, "ωB97M-V on a cluster": 1.07}], "agreement": {"margin": 0.03, "all methods but RPBE and ωB97M-V on a cluster and CCSD(T) on a cluster": {"on_each_member's_sign": {"agree": 2, "disagree": 0}, "on_each_pair's_order": {"agree": 1, "disagree": 0}}, "all methods": {"on_each_member's_sign": {"agree": 2, "disagree": 0}, "on_each_pair's_order": {"agree": 1, "disagree": 0}}, "HSE06-D3(BJ) against r²SCAN+rVV10": {"on_each_member's_sign": {"agree": 2, "disagree": 0}, "on_each_pair's_order": {"agree": 1, "disagree": 0}, "mean_difference": 0.11, "mean_absolute_difference_as_percent_of_the_mean_size": 7.8, "mean_absolute_difference_in_changes_between_members_as_percent_of_their_mean_size": 2.2}, "rev-vdW-DF2 against r²SCAN+rVV10": {"on_each_member's_sign": {"agree": 2, "disagree": 0}, "on_each_pair's_order": {"agree": 1, "disagree": 0}, "mean_difference": -0.01, "mean_absolute_difference_as_percent_of_the_mean_size": 1.4, "mean_absolute_difference_in_changes_between_members_as_percent_of_their_mean_size": 4.3}, "RPBE against r²SCAN+rVV10": {"on_each_member's_sign": {"agree": 2, "disagree": 0}, "on_each_pair's_order": {"agree": 1, "disagree": 0}, "mean_difference": 0.41, "mean_absolute_difference_as_percent_of_the_mean_size": 29.2, "mean_absolute_difference_in_changes_between_members_as_percent_of_their_mean_size": 25.8}, "ωB97M-V on a cluster against r²SCAN+rVV10": {"on_each_member's_sign": {"agree": 2, "disagree": 0}, "on_each_pair's_order": {"agree": 1, "disagree": 0}, "mean_difference": 0.1, "mean_absolute_difference_as_percent_of_the_mean_size": 7.1, "mean_absolute_difference_in_changes_between_members_as_percent_of_their_mean_size": 6.5}}}, {"quantity": "the saddle's energy from the gas, in eV", "methods_and_checks": ["Plane-wave PAW DFT on slabs in VASP 6.6.1, with no zero-point terms. A learned potential proposed the structures, r²SCAN+rVV10 converged them, and any other method is a single point on those. Where 17 saddles from the same search were set against experiments, mostly for small molecules on silicon and metals, r²SCAN+rVV10's energy from the gas was off by 0.38 eV on average (70% of their mean size), and too low in 16. Against seven measured activation energies of eliminations from silanes, halodisilanes and germanes in the gas, r²SCAN+rVV10 with zero-point terms was off by 0.18 eV on average (8%), and missed our mark on the changes between like reactions (0.28 eV off, or about 100% of their mean size). On those molecules ωB97M-V (7%) and CCSD(T) (5%) met our marks. The highest step of one atom's removal didn't predict the measured activation energies of eight whole etches of Si and SiO₂, and missed our mark. Three of those, all by halogens or their atoms, had a stage for which no path to a stable product was found, and the other five were off by 0.8 eV on average (about 80%). These checks, and any counts of repeated searches, are from calculations in our DFT code, another code. The quickest 26 of 28 steps that were searched afresh in both codes had the same sort of outcome, though in one a search found only a part of the path. Their r²SCAN+rVV10 barriers and other energies differed by a mean 0.018 eV (under 2%), and by at most 0.05 eV but for two reaction energies (0.13 and 0.28 eV), whose searches probably found different products. The other 2 weren't compared. RPBE has no dispersion term, so can put a state that dispersion binds, as it does a large adsorbed molecule, far too high. The methods' agreement is therefore also counted without it. A value “on a cluster” is a hybrid's on the slab, corrected to the named method on a cluster that is cut from it, and so isn't independent of that hybrid's."], "members": [{"member": "1, (*N)₂SiF₂, bond to *N (a back bond)", "note": "Its own record lists a doubt. In its product the site's dative bond has parted too.", "r²SCAN+rVV10": 1.26, "HSE06-D3(BJ)": 1.41, "rev-vdW-DF2": 1.31, "RPBE": 2.21, "ωB97M-V on a cluster": 1.39}, {"member": "2, (*N)SiF₃, bond to *N (a back bond)", "note": "Its own record lists a doubt. It counts from a form of the surface 0.13 eV below the prepared one.", "r²SCAN+rVV10": 0.35, "CCSD(T) on a cluster": 0.55, "HSE06-D3(BJ)": 0.5, "rev-vdW-DF2": 0.38, "RPBE": 1.11, "ωB97M-V on a cluster": 0.52}], "agreement": {"margin": 0.03, "all methods but RPBE and ωB97M-V on a cluster and CCSD(T) on a cluster": {"on_each_member's_sign": {"agree": 2, "disagree": 0}, "on_each_pair's_order": {"agree": 1, "disagree": 0}}, "all methods": {"on_each_member's_sign": {"agree": 2, "disagree": 0}, "on_each_pair's_order": {"agree": 1, "disagree": 0}}, "HSE06-D3(BJ) against r²SCAN+rVV10": {"on_each_member's_sign": {"agree": 2, "disagree": 0}, "on_each_pair's_order": {"agree": 1, "disagree": 0}, "mean_difference": 0.15, "mean_absolute_difference_as_percent_of_the_mean_size": 18.6, "mean_absolute_difference_in_changes_between_members_as_percent_of_their_mean_size": 0.0}, "rev-vdW-DF2 against r²SCAN+rVV10": {"on_each_member's_sign": {"agree": 2, "disagree": 0}, "on_each_pair's_order": {"agree": 1, "disagree": 0}, "mean_difference": 0.04, "mean_absolute_difference_as_percent_of_the_mean_size": 5.0, "mean_absolute_difference_in_changes_between_members_as_percent_of_their_mean_size": 2.2}, "RPBE against r²SCAN+rVV10": {"on_each_member's_sign": {"agree": 2, "disagree": 0}, "on_each_pair's_order": {"agree": 1, "disagree": 0}, "mean_difference": 0.855, "mean_absolute_difference_as_percent_of_the_mean_size": 106.2, "mean_absolute_difference_in_changes_between_members_as_percent_of_their_mean_size": 20.9}, "ωB97M-V on a cluster against r²SCAN+rVV10": {"on_each_member's_sign": {"agree": 2, "disagree": 0}, "on_each_pair's_order": {"agree": 1, "disagree": 0}, "mean_difference": 0.15, "mean_absolute_difference_as_percent_of_the_mean_size": 18.6, "mean_absolute_difference_in_changes_between_members_as_percent_of_their_mean_size": 4.4}}}, {"quantity": "the adsorption energy, in eV", "methods_and_checks": ["Plane-wave PAW DFT on slabs in VASP 6.6.1, with no zero-point terms. A learned potential proposed the structures, r²SCAN+rVV10 converged them, and any other method is a single point on those. Where 17 saddles from the same search were set against experiments, mostly for small molecules on silicon and metals, r²SCAN+rVV10's energy from the gas was off by 0.38 eV on average (70% of their mean size), and too low in 16. Against seven measured activation energies of eliminations from silanes, halodisilanes and germanes in the gas, r²SCAN+rVV10 with zero-point terms was off by 0.18 eV on average (8%), and missed our mark on the changes between like reactions (0.28 eV off, or about 100% of their mean size). On those molecules ωB97M-V (7%) and CCSD(T) (5%) met our marks. The highest step of one atom's removal didn't predict the measured activation energies of eight whole etches of Si and SiO₂, and missed our mark. Three of those, all by halogens or their atoms, had a stage for which no path to a stable product was found, and the other five were off by 0.8 eV on average (about 80%). These checks, and any counts of repeated searches, are from calculations in our DFT code, another code. The quickest 26 of 28 steps that were searched afresh in both codes had the same sort of outcome, though in one a search found only a part of the path. Their r²SCAN+rVV10 barriers and other energies differed by a mean 0.018 eV (under 2%), and by at most 0.05 eV but for two reaction energies (0.13 and 0.28 eV), whose searches probably found different products. The other 2 weren't compared. RPBE has no dispersion term, so can put a state that dispersion binds, as it does a large adsorbed molecule, far too high. The methods' agreement is therefore also counted without it. A value “on a cluster” is a hybrid's on the slab, corrected to the named method on a cluster that is cut from it, and so isn't independent of that hybrid's."], "members": [{"member": "1, (*N)₂SiF₂, bond to *N (a back bond)", "note": "Its own record lists a doubt. In its product the site's dative bond has parted too.", "r²SCAN+rVV10": -0.62, "HSE06-D3(BJ)": -0.55, "rev-vdW-DF2": -0.57, "RPBE": -0.2, "ωB97M-V on a cluster": -0.55}, {"member": "2, (*N)SiF₃, bond to *N (a back bond)", "note": "Its own record lists a doubt. It counts from a form of the surface 0.13 eV below the prepared one.", "r²SCAN+rVV10": -0.58, "CCSD(T) on a cluster": -0.55, "HSE06-D3(BJ)": -0.56, "rev-vdW-DF2": -0.54, "RPBE": -0.12, "ωB97M-V on a cluster": -0.55}], "agreement": {"margin": 0.03, "all methods but RPBE and ωB97M-V on a cluster and CCSD(T) on a cluster": {"on_each_member's_sign": {"agree": 2, "disagree": 0}, "on_each_pair's_order": {"agree": 0, "disagree": 0, "too_close_to_tell": 1}}, "all methods": {"on_each_member's_sign": {"agree": 2, "disagree": 0}, "on_each_pair's_order": {"agree": 0, "disagree": 0, "too_close_to_tell": 1}}, "HSE06-D3(BJ) against r²SCAN+rVV10": {"on_each_member's_sign": {"agree": 2, "disagree": 0}, "on_each_pair's_order": {"agree": 0, "disagree": 0, "too_close_to_tell": 1}, "mean_difference": 0.045, "mean_absolute_difference_as_percent_of_the_mean_size": 7.5, "mean_absolute_difference_in_changes_between_members_as_percent_of_their_mean_size": 125.0}, "rev-vdW-DF2 against r²SCAN+rVV10": {"on_each_member's_sign": {"agree": 2, "disagree": 0}, "on_each_pair's_order": {"agree": 0, "disagree": 0, "too_close_to_tell": 1}, "mean_difference": 0.045, "mean_absolute_difference_as_percent_of_the_mean_size": 7.5, "mean_absolute_difference_in_changes_between_members_as_percent_of_their_mean_size": 25.0}, "RPBE against r²SCAN+rVV10": {"on_each_member's_sign": {"agree": 2, "disagree": 0}, "on_each_pair's_order": {"agree": 1, "disagree": 0}, "mean_difference": 0.44, "mean_absolute_difference_as_percent_of_the_mean_size": 73.3, "mean_absolute_difference_in_changes_between_members_as_percent_of_their_mean_size": 100.0}, "ωB97M-V on a cluster against r²SCAN+rVV10": {"on_each_member's_sign": {"agree": 2, "disagree": 0}, "on_each_pair's_order": {"agree": 0, "disagree": 0, "too_close_to_tell": 1}, "mean_difference": 0.05, "mean_absolute_difference_as_percent_of_the_mean_size": 8.3, "mean_absolute_difference_in_changes_between_members_as_percent_of_their_mean_size": 100.0}}}, {"quantity": "the reaction energy, in eV", "methods_and_checks": ["Plane-wave PAW DFT on slabs in VASP 6.6.1, with no zero-point terms. A learned potential proposed the structures, r²SCAN+rVV10 converged them, and any other method is a single point on those. Where 17 saddles from the same search were set against experiments, mostly for small molecules on silicon and metals, r²SCAN+rVV10's energy from the gas was off by 0.38 eV on average (70% of their mean size), and too low in 16. Against seven measured activation energies of eliminations from silanes, halodisilanes and germanes in the gas, r²SCAN+rVV10 with zero-point terms was off by 0.18 eV on average (8%), and missed our mark on the changes between like reactions (0.28 eV off, or about 100% of their mean size). On those molecules ωB97M-V (7%) and CCSD(T) (5%) met our marks. The highest step of one atom's removal didn't predict the measured activation energies of eight whole etches of Si and SiO₂, and missed our mark. Three of those, all by halogens or their atoms, had a stage for which no path to a stable product was found, and the other five were off by 0.8 eV on average (about 80%). These checks, and any counts of repeated searches, are from calculations in our DFT code, another code. The quickest 26 of 28 steps that were searched afresh in both codes had the same sort of outcome, though in one a search found only a part of the path. Their r²SCAN+rVV10 barriers and other energies differed by a mean 0.018 eV (under 2%), and by at most 0.05 eV but for two reaction energies (0.13 and 0.28 eV), whose searches probably found different products. The other 2 weren't compared. RPBE has no dispersion term, so can put a state that dispersion binds, as it does a large adsorbed molecule, far too high. The methods' agreement is therefore also counted without it. A value “on a cluster” is a hybrid's on the slab, corrected to the named method on a cluster that is cut from it, and so isn't independent of that hybrid's."], "members": [{"member": "1, (*N)₂SiF₂, bond to *N (a back bond)", "note": "Its own record lists a doubt. In its product the site's dative bond has parted too.", "r²SCAN+rVV10": -1.16, "HSE06-D3(BJ)": -0.97, "rev-vdW-DF2": -1.01, "RPBE": -0.75, "ωB97M-V on a cluster": -1.04}, {"member": "2, (*N)SiF₃, bond to *N (a back bond)", "note": "Its own record lists a doubt. It counts from a form of the surface 0.13 eV below the prepared one.", "r²SCAN+rVV10": -0.24, "CCSD(T) on a cluster": -0.31, "HSE06-D3(BJ)": -0.17, "rev-vdW-DF2": -0.24, "RPBE": -0.69, "ωB97M-V on a cluster": -0.22}], "agreement": {"margin": 0.03, "all methods but RPBE and ωB97M-V on a cluster and CCSD(T) on a cluster": {"on_each_member's_sign": {"agree": 2, "disagree": 0}, "on_each_pair's_order": {"agree": 1, "disagree": 0}}, "all methods": {"on_each_member's_sign": {"agree": 2, "disagree": 0}, "on_each_pair's_order": {"agree": 1, "disagree": 0}}, "HSE06-D3(BJ) against r²SCAN+rVV10": {"on_each_member's_sign": {"agree": 2, "disagree": 0}, "on_each_pair's_order": {"agree": 1, "disagree": 0}, "mean_difference": 0.13, "mean_absolute_difference_as_percent_of_the_mean_size": 18.6, "mean_absolute_difference_in_changes_between_members_as_percent_of_their_mean_size": 13.0}, "rev-vdW-DF2 against r²SCAN+rVV10": {"on_each_member's_sign": {"agree": 2, "disagree": 0}, "on_each_pair's_order": {"agree": 1, "disagree": 0}, "mean_difference": 0.075, "mean_absolute_difference_as_percent_of_the_mean_size": 10.7, "mean_absolute_difference_in_changes_between_members_as_percent_of_their_mean_size": 16.3}, "RPBE against r²SCAN+rVV10": {"on_each_member's_sign": {"agree": 2, "disagree": 0}, "on_each_pair's_order": {"agree": 1, "disagree": 0}, "mean_difference": -0.02, "mean_absolute_difference_as_percent_of_the_mean_size": 61.4, "mean_absolute_difference_in_changes_between_members_as_percent_of_their_mean_size": 93.5}, "ωB97M-V on a cluster against r²SCAN+rVV10": {"on_each_member's_sign": {"agree": 2, "disagree": 0}, "on_each_pair's_order": {"agree": 1, "disagree": 0}, "mean_difference": 0.07, "mean_absolute_difference_as_percent_of_the_mean_size": 10.0, "mean_absolute_difference_in_changes_between_members_as_percent_of_their_mean_size": 10.9}}}]}